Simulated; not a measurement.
{"formula": "Cr8Mn", "space_group": "I4/mmm", "property": "electric field gradients and quadrupole couplings", "method": {"name": "r²SCAN", "program": "dft", "known_error": "In our tests on 74 crystals, none a known magnet or with a U, 83 quadrupole couplings lay typically 10% from the measured ones, but small ones can be far off, and in four salts with nearly degenerate d orbitals Fe's Mössbauer splittings were mostly 1.6 to 3 times too large."}, "notes": ["The gradients are for atoms at rest. Vzz is the tensor's principal value of largest size. A coupling is the size of eQVzz/h, for the isotope's tabulated quadrupole moment Q (Stone, IAEA, INDC(NDS)-0833, 2021). A site's number counts its element's sites in the structure's order.", "The gradients are those of the magnetic state, whose order, uneven filling of the orbitals or slight distortion can give a site a gradient or an asymmetry that the structure's symmetry forbids. Where it makes a site's atoms differ, the largest is given. An NQR line leaves out the hyperfine field of that order, which would split it.", "The remaining notes are on the crystal's structure and ground state.", "r²SCAN puts the magnetic metals Cr, Fe and Co too low in energy beside many of their compounds, so one that has been made can seem unstable, most of all where that element is among its competing phases.", "r²SCAN can give a metal moments that are too large, or that the real one lacks, and can choose the wrong order.", "r²SCAN's large moments on Cr made several metals' volumes over 5% too large in our tests."], "caution": "Some of these results are doubtful; see the notes after them.", "structure": {"cell": {"a": 8.919, "c": 2.971}, "sites": [["Cr", "8h", 0.3325, 0.3325, 0], ["Cr", "8i", 0.3332, 0, 0], ["Mn", "2a", 0, 0, 0]], "relaxed_in": "r²SCAN", "starting_structure": "a calculated one from the Alexandria database"}, "values": {"sites": {"Cr1": {"Vzz_1e21_V_per_m2": 0.3, "asymmetry": 0.43, "isotope": "53Cr", "quadrupole_coupling_size_MHz": 1.09, "highest_NQR_line_MHz": 0.564}, "Cr2": {"Vzz_1e21_V_per_m2": 0.06, "asymmetry": 0.51, "isotope": "53Cr", "quadrupole_coupling_size_MHz": 0.22, "highest_NQR_line_MHz": 0.115}, "Mn": {"Vzz_1e21_V_per_m2": 0.78, "asymmetry": 0.0, "Vzz_axis": "along c", "isotope": "55Mn", "quadrupole_coupling_size_MHz": 6.19, "highest_NQR_line_MHz": 1.86}}}, "ground_state": {"method": "r²SCAN", "program": "dft", "energy_above_hull_meV_per_atom": 18, "magnetic_order": "antiferromagnetic"}, "notes_on_the_results": {"notes": ["By Löwdin's projections, Mn's d orbitals hold 5.58 electrons, and dxy + dx²−y² − (dxz + dyz)/2 − dz² is 0.00, with z along the axis of Vzz. These counts move charge from anions to cations, so they compare only between sites with like neighbours, and to about 0.03 electron. A positive imbalance makes Vzz more positive, but uneven p orbitals, which aren't counted, often outweigh it.", "At Cr1 and Cr2, a coarser mesh of k-points may change the gradient by up to a quarter, or by 0.04 × 10²¹ V/m² where it is small."]}, "run_times": {"this_property": ["r²SCAN single point with electric field gradients, 2 runs (18 atoms, spin-polarised): 38 s (352 k-points) and 49 s (750 k-points) on 16 vCPUs (AMD EPYC).", "r²SCAN single point (18 atoms, 352 k-points, spin-polarised): 40 s on 16 vCPUs (AMD EPYC).", "Together these used 34 vCPU-minutes."]}}